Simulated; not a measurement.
{"formula": "Rb2TlCl3", "space_group": "Immm", "property": "band gap", "method": {"name": "HSE06, without phonons or spin–orbit coupling, but for the values that name the coupling", "program": "dft", "known_error": "In our tests on ten halides of Tl or Pb, HSE06 without spin–orbit coupling missed the measured gap by 0.3 eV on average, either way."}, "notes": ["The change that spin–orbit coupling makes to the gap is from HSE06 made self-consistent with it.", "In our tests on five halides of Tl or Pb, HSE06's gap with the coupling was 0.4 to 1.0 eV narrower than the measured one.", "Coordinates of k are in the reciprocal axes of the conventional cell."], "values": {"band_gap_eV": 4.91, "gap_type": "indirect", "valence_top_at": "zone-boundary point k = (0.5, 0.5, 0)", "conduction_bottom_at": "zone-boundary point k = (0, 0.5, 0.5)", "least_direct_gap_eV": 4.99, "least_direct_gap_at": "zone-boundary point k = (0, 0.5, 0.5)", "band_gap_with_spin_orbit_eV": 4.46, "least_direct_gap_with_spin_orbit_eV": 4.54}, "structure": {"cell": {"a": 4.584, "b": 6.475, "c": 13.748}, "sites": [["Rb", "4i", 0, 0, 0.3336], ["Tl", "2a", 0, 0, 0], ["Cl", "2d", 0.5, 0, 0.5], ["Cl", "4j", 0.5, 0, 0.1638]], "relaxed_in": "r²SCAN+rVV10", "starting_structure": "a calculated one from the Open Quantum Materials Database"}, "ground_state": {"method": "r²SCAN+rVV10", "program": "dft", "energy_above_hull_meV_per_atom": 16, "band_gap_eV": 4.33, "band_gap_with_spin_orbit_eV": 3.86, "magnetic_order": "none"}, "run_times": {"this_property": ["HSE06 single point with band energies, 2 runs (6 atoms, 32 k-points): 6 s (bands at 4 k-points) and 10 s (bands at 2 k-points) on 16 vCPUs.", "HSE06+SOC single point with band energies (6 atoms, 32 k-points, bands at 2 k-points): 25 s on 16 vCPUs (AMD EPYC).", "Together these used 11 vCPU-minutes."]}}